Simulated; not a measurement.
{"formula": "Zr8Fe2Pd", "space_group": "C2/m", "property": "relaxed structure and formation energy", "method": {"name": "r²SCAN", "program": "dft", "known_error": "On magnetic metals in our tests, it missed measured formation enthalpies by 0.08 eV per atom and volumes by 2% on average. Its competing phases and elements may have used any of our builds. Put on one zero, their energies agreed within 0.13 meV per atom in nine of ten, but about one magnetic run in fifty ended in another state."}, "notes": ["A learned potential took the relaxation's first steps, and DFT finished it. No distortion of lower symmetry was looked for, except any that an order of spins or orbitals brings, so the crystal may be unstable against one.", "The hull is built from a list of measured and predicted phases of these elements, in the same method. Most of those were relaxed by a learned potential and then loosely by DFT, which in a few left the potential's cell as it was.", "In our tests the cohesive energies of 22 transition metals missed by 0.4 eV per atom on average, and a compound carries its elements' errors in proportion.", "The states at the Fermi level are averaged over about 0.1 eV.", "A label such as Zr1 counts that element's sites, in the structure's order.", "The formation energy is relative to ω-Zr (lower in r²SCAN than its usual form), ferromagnetic bcc Fe and fcc Pd (ferromagnetic in r²SCAN, unlike the real metal; the moments lower that metal by about 10 meV per Pd atom).", "Our list of phases has no other structure of this formula, so none was compared.", "r²SCAN puts the magnetic metals Cr, Fe and Co too low in energy beside many of their compounds, so one that has been made can seem unstable, most of all where that element is among its competing phases. In our tests, the formation energies of CoSb, Co₂P, Zr₂Co, HfCo₂, FeGe, FeSi and Cr₃Si lay about 0.1 to 0.2 eV per atom above measured ones, but those of Pt's alloys with Cr or Fe (CrPt₃, FePt, FePt₃ and Fe₃Pt) lay about as far below.", "r²SCAN can give a metal moments that are too large, or that the real one lacks, and can choose the wrong order."], "structure": {"cell": {"a": 16.74, "b": 4.655, "c": 6.065, "beta": 110.62}, "sites": [["Zr", "4i", 0.0953, 0, 0.4862], ["Zr", "4i", 0.1798, 0, 0.0167], ["Zr", "4i", 0.2995, 0, 0.6539], ["Zr", "4i", 0.4691, 0, 0.2286], ["Fe", "4i", 0.3348, 0, 0.2607], ["Pd", "2a", 0, 0, 0]], "relaxed_in": "r²SCAN", "before_relaxation": {"source": "a calculated one from the Alexandria database", "space_group": "C2/m", "cell": {"a": 16.806, "b": 4.634, "c": 6.108, "beta": 110.39}, "sites": [["Zr", "4i", 0.0954, 0, 0.4876], ["Zr", "4i", 0.1793, 0, 0.0127], ["Zr", "4i", 0.2988, 0, 0.6544], ["Zr", "4i", 0.47, 0, 0.2306], ["Fe", "4i", 0.3333, 0, 0.2636], ["Pd", "2a", 0, 0, 0]]}}, "values": {"formation_energy_eV_per_atom": -0.065, "energy_above_hull_meV_per_atom": 124, "cohesive_energy_eV_per_atom": 5.42, "band_gap_eV": 0.0, "states_at_fermi_level_per_eV_per_atom": 0.81, "unenhanced_sommerfeld_coefficient_mJ_per_K2_per_mol_of_atoms": 1.9, "density_g_per_cm3": 7.12, "volume_Å3_per_atom": 20.11, "magnetic_order": "antiferromagnetic", "kind_of_order_is_decided_in_this_method": true, "net_moment_μB_per_formula_unit": 0.0, "dimensions_of_bonding": 3, "is_polar": false, "nearest_neighbours_Å": {"Zr–Fe": 2.32, "Zr–Pd": 2.82}, "neighbours": {"Zr1": "2 Fe at 2.81 Å, 1 Pd at 2.82 Å and 10 Zr at 3.02 to 3.60 Å", "Zr2": "3 Fe (1 at 2.49 and 2 at 2.83 Å), 1 Pd at 2.98 Å and 10 Zr at 3.01 to 3.67 Å", "Zr3": "1 Fe at 2.65 Å and 11 Zr at 3.01 to 3.68 Å [3 more Fe at 3.40 to 3.52 Å]", "Zr4": "1 Fe at 2.32 Å, 2 Pd at 2.85 Å and 10 Zr at 3.08 to 3.68 Å [1 more Fe at 3.63 Å]", "Fe": "7 Zr at 2.32 to 2.83 Å", "Pd": "8 Zr (2 at 2.82, 4 at 2.85 and 2 at 2.98 Å) [cube]"}, "lowest_mixture_of_other_formulas": [{"formula": "Zr", "share_of_atoms": 0.455}, {"formula": "ZrFe2", "space_group": "Fd-3m", "share_of_atoms": 0.273, "formation_energy_eV_per_atom": -0.199, "structure_is_from": "the Materials Project"}, {"formula": "Zr2Pd", "space_group": "I4/mmm", "share_of_atoms": 0.273, "formation_energy_eV_per_atom": -0.49, "structure_is_from": "the Materials Project"}], "energy_above_that_mixture_meV_per_atom": 124}, "run_times": {"relaxation_and_ground_state": ["The learned potential PET-OMat, first guess at the structure, which DFT may not use (11 atoms): 15 s on 4 vCPUs (Intel Xeon).", "r²SCAN single point, 2 runs (11 atoms): 16 s (200 k-points, light settings) and 34 s (48 k-points, spin-polarised) on 4 vCPUs.", "r²SCAN single point, 27 runs (spin-polarised): from 13 s (11 atoms, 288 k-points, light settings) to 1.8 min (44 atoms, 72 k-points, light settings) on 16 vCPUs, summing to 18 min.", "r²SCAN relaxation, 3 runs (spin-polarised): from 31 s (11 atoms, 200 k-points, 7 steps) to 6.4 min (22 atoms, 108 k-points, 8 steps) on 16 vCPUs (AMD EPYC), summing to 7.5 min.", "r²SCAN single point with band energies (22 atoms, 192 k-points, bands at 162 k-points, spin-polarised): 2.1 min on 16 vCPUs (AMD EPYC).", "Together these used 7.5 vCPU-hours."]}}